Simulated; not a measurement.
{"formula": "CaPtP", "space_group": "P2_13", "property": "optical response and colour of a metal", "method": {"name": "r²SCAN", "program": "dft", "known_error": "In our tests on 21 metals, its reflectance near 633 nm missed the measured one by 4 percentage points in the median, but by 19 to 28 in copper, TiN and AuAl₂, and in an earlier test by 38 in VN."}, "notes": ["The spectrum is that of independent particles, without local fields or spin–orbit coupling. The free electrons' damping isn't calculated, but taken as 0.1 eV. The transitions between bands are smeared by 0.1 eV, and their lifetimes, which would smooth peaks and dips, are left out.", "A reflectance is a flat surface's at normal incidence, and the colour is that of its mirror reflection in daylight. They and ε are means over polarisations. The film is free-standing and has that mean ε, and the sunlight is AM1.5G. The sphere is far smaller than the wavelength, and a value for a range is a mean over photon energy."], "caution": "Some of these results are doubtful; see the notes after them.", "structure": {"cell": {"a": 6.227}, "sites": [["Ca", "4a", 0.0924, 0.0924, 0.0924], ["Pt", "4a", 0.4177, 0.4177, 0.4177], ["P", "4a", 0.8132, 0.8132, 0.8132]], "relaxed_in": "r²SCAN", "starting_structure": "a calculated one from the Alexandria database"}, "values": {"unscreened_plasma_energy_of_free_electrons_eV": null, "lowest_plasmon_eV": null, "interband_onset_eV": null, "reflectance_percent": {"450 nm": 44, "550 nm": 41, "633 nm": 43, "650 nm": 42}, "permittivity_at_633_nm": {"ε1": 7.0, "ε2": 14}, "interband_ε2": {"0.5 eV": 34, "0.75 eV": 45, "1 eV": 31, "1.25 eV": 16, "1.5 eV": 9.6, "2 eV": 14, "3 eV": 12, "5 eV": 4.8}, "colour_CIELAB": {"L*": 71, "a*": 1, "b*": -1, "C*": 1}, "sunlight_absorbed_by_an_opaque_piece_percent": 53, "daylight_through_a_10_nm_film_percent": 32, "absorption_of_a_small_sphere_in_water_um2_per_um3": {"400 to 700 nm": 15, "700 to 1350 nm": 7.9}, "mean_interband_ε2_from_800_to_2500_nm": 27}, "ground_state": {"method": "r²SCAN", "program": "dft", "energy_above_hull_meV_per_atom": 39, "magnetic_order": "none"}, "notes_on_the_results": {"notes": ["In this method it is a semimetal, whose few free carriers depend on how the Fermi level is smeared. Their plasma energy comes out about 1.4 eV, which is too rough to count as a value, and the plasmon gets none either.", "Up to 8 eV, the mean ε₂ of the transitions between bands has local peaks of 46 at 0.8 eV, 14 at 2.0 eV and 5.3 at 6.9 eV. It is already over 1 at 0.3 eV, the lowest energy that is looked at, so no onset is given.", "Between 0.5 and 5 eV, a small sphere of it in water absorbs with its most prominent peak at 1.45 eV, where its cross-section for each volume is 12 μm² per μm³ and ε is 1.3 + 11i. By 5 eV that cross-section has risen further, to 72. The sphere's plasmon needs ε₁ near −3.5 and a small ε₂.", "The remaining notes are on the crystal's structure and ground state.", "The crystal lies 39 meV per atom above another structure of this formula, one from the Materials Project in space group Pmc2_1."]}, "run_times": {"this_property": ["r²SCAN single point with independent-particle optics (12 atoms, 250 k-points, 178 bands, k·p interpolation between the k-points): 90 s on 4 vCPUs (Intel Xeon)."]}}